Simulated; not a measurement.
{"formula": "Tl3AgI5", "space_group": "P-62c", "property": "Bader charges", "method": {"name": "r²SCAN+rVV10, with Bader's analysis of the density", "program": "our DFT code", "known_error": "In our tests on over 100 crystals, our DFT code's and VASP's mean charges of an element differed by 0.01 e in the median, and by about 0.3 e at most, in perchlorates, where our DFT code's match a calculation with all the electrons."}, "notes": ["Sites are numbered by element in the order of the structure's list, and are given only where an element's atoms differ by 0.05 e or more.", "A Bader charge is not an oxidation state: in a salt it's usually smaller, and in an alloy it also counts how the atoms share the space.", "Our own script averages the atoms' charges, and gives any maximum of the density on a bond between two like atoms of a non-metal or metalloid to those atoms.", "The values leave out spin–orbit coupling.", "The remaining notes are on the crystal's structure and ground state.", "r²SCAN+rVV10 puts Cu's and Ag's filled d levels too high, so such a compound's gap is typically 1 to 2 eV too narrow, and can close."], "values": {"mean_charges_e": {"Tl": 0.61, "Ag": 0.39, "I": -0.44}, "charges_of_unlike_sites_e": {"I1": -0.47, "I2": -0.16, "I3": -0.53, "I4": -0.53}, "mean_basin_volumes_Å3": {"Tl": 30.5, "Ag": 20.1, "I": 40.1}}, "structure": {"cell": {"a": 10.432, "c": 13.237}, "sites": [["Tl", "6g", 0.3725, 0, 0], ["Tl", "6h", 0.0268, 0.6369, 0.25], ["Ag", "4e", 0, 0, 0.1223], ["I", "4f", "1/3", "2/3", 0.1067], ["I", "4f", "1/3", "2/3", 0.6403], ["I", "6g", 0.7499, 0, 0], ["I", "6h", 0.2503, 0.0048, 0.25]], "relaxed_in": "r²SCAN+rVV10", "starting_structure": "a calculated one from the Materials Project"}, "ground_state": {"method": "r²SCAN+rVV10", "program": "our DFT code", "energy_above_hull_meV_per_atom": 0, "magnetic_order": "none"}, "run_times": {"this_property": ["Our DFT code, r²SCAN+rVV10 single point with Bader charges (36 atoms, 48 k-points): 1.8 min on 16 vCPUs (Intel Xeon)."]}}